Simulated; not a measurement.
{"material": "amorphous SiO₂/largely crystalline HfO₂ with an oxide layer of 75% Ca and 25% Zr", "family": "dipole layers between amorphous silica and largely crystalline hafnia", "design": {"dopant": "Ca", "codopant": "Zr", "share": 25}, "added_cations_1e14_per_cm2": {"Ca": 5.44, "Zr": 1.81}, "method": "Learned potentials made this structure. NEP89 quenched the two films, and PET-MAD relaxed them, and then, with every mass set to 25 u, melted the middle of the stack at 5000 K, held it at 3200 K for 4.5 ps, cooled it to 1400 K in 9 ps and then to 100 K, and relaxed it. r²SCAN at 500 eV (PAW, Γ point, dipole correction) then relaxed it for up to 12 steps, towards 0.12 eV/Å. Atoms tagged 0 stayed where the potentials put them, and those tagged 2 moved as one body. The undoped stacks' and crystalline oxides' values were calculated beforehand in the DFT code, with the same PAW files. A threshold shift is the vacuum step of a blank, which is the same stack with a layer of HfO₂, less this stack's.", "check_against_measurements": "This method missed its check: for six elements, differences between mean shifts were 0.32 V off, where 0.25 was allowed and predicting no change gives 0.44. That supports a large change's direction, and not its size. The other quantities are unchecked. No measured shift was compared for Ca. No measured shift was compared for Zr.", "limits": "There is no silicon channel, gate metal or fixed charge, and the layer was put at the interface by hand. The potentials have no explicit long-range electrostatics. PET-MAD's energies favour large dipoles more than r²SCAN's do, so it probably exaggerates differences between layers. The slab's free faces can set its gap. The melt's height is fixed by an assumed volume for each oxide, which the added thickness mostly repeats.", "note": "This is one small glass. Its step scatters from glass to glass by 0.6 to 1.2 V, depending on the layer, so only the mean of many is a prediction. A state's shares are as the DFT code divides it among the atoms, and another division would give other shares.", "zero_of_the_shifts": "The blank only adds HfO₂ to HfO₂, which should shift nothing, yet its vacuum step lies 0.26 ± 0.05 V from that of the stack with no layer, for an unknown cause. So the zero of these shifts is unsure by about that much, and those from the blank were mostly more negative than the measured ones.", "threshold_shift_of_all_cells_V": {"mean": -0.646, "standard_error": 0.07, "cells": 127, "mean_from_the_stack_with_no_layer": -0.382}, "r2SCAN": {"vacuum_step_hafnia_less_silica_eV": -0.044, "slab_gap_eV": 3.759, "highest_filled_state_shares": {"O": 0.95, "Si": 0.02, "Hf": 0.01, "Ca": 0.02, "Zr": 0.0}, "lowest_empty_state_shares": {"O": 0.66, "Si": 0.19, "Hf": 0.01, "Ca": 0.13, "Zr": 0.01}, "threshold_shift_V": -1.813, "largest_force_left_eV_per_angstrom": 0.905, "dopants": {"Ca": {"effective_coordination_number": 4.4, "oxygen_bond_angstrom": 2.338, "share_of_its_oxygens_on_Si": 0.65, "share_of_its_oxygens_on_Hf": 0.39}, "Zr": {"effective_coordination_number": 5.32, "oxygen_bond_angstrom": 2.082, "share_of_its_oxygens_on_Si": 0.22, "share_of_its_oxygens_on_Hf": 0.56}}, "Si_O_Si_bridges": 42, "oxygens_on_one_Si": 12, "O_O_bonds": 0}, "structure_from_the_learned_potentials": {"cell_angstrom": [10.5, 10.5, 29.0], "elements": "O O Si O Si O O O O O Si Si O O O O O O O Si O O Si O O O O O Si O O O O Si O Si O Si O O Si O O O Si O O O Si O Si Si Si Si Si O O O O O O O O O Si Si Si Si O Si O Si Hf O O O Hf Hf O O O O O O Hf Hf O O O O O O O O O O O O O O O Hf Hf O O Hf Hf O O Hf Hf O O O Hf O O Hf Hf Hf O Hf O O O O O Hf O O Hf Hf O Hf O O O O Hf Hf O O Hf Hf O Ca Ca O Zr O O Ca O O Ca Ca O Zr Ca O O O", "tags": "000100110111100000111011001101010000010101100100101111111100111110000000112212212121222121111221222222112111122221221122112121122211211112121112111111111111111111", "positions_angstrom": [[3.497, 2.172, 6.402], [4.709, 10.22, 8.729], [0.591, 2.062, 8.763], [7.544, 2.681, 9.539], [2.102, 1.363, 6.412], [1.678, 7.81, 5.304], [0.765, 1.992, 10.33], [0.458, 4.495, 12.493], [9.574, 1.588, 8.42], [8.926, 0.781, 10.79], [6.645, 3.965, 9.892], [1.355, 6.638, 14.744], [5.276, 3.645, 10.828], [1.025, 2.388, 5.746], [9.637, 4.157, 6.495], [4.038, 8.484, 5.956], [7.383, 0.137, 8.371], [5.687, 0.768, 6.562], [4.602, 5.524, 12.488], [10.473, 5.986, 12.193], [10.436, 6.213, 10.56], [10.448, 8.305, 9.037], [4.742, 0.966, 9.834], [7.353, 4.996, 10.98], [1.365, 6.654, 7.684], [8.922, 6.267, 8.115], [8.197, 7.45, 10.391], [2.337, 7.818, 9.972], [2.509, 8.99, 6.062], [0.592, 10.044, 11.687], [2.26, 10.498, 5.536], [3.478, 0.838, 10.773], [4.19, 7.248, 8.332], [8.236, 1.189, 9.239], [9.948, 6.637, 5.769], [6.011, 10.142, 7.703], [7.526, 5.428, 6.075], [3.712, 6.938, 9.799], [5.747, 3.474, 6.476], [4.742, 7.586, 10.835], [4.978, 2.168, 7.016], [8.931, 6.236, 12.662], [2.722, 2.534, 17.677], [4.911, 2.234, 8.659], [9.001, 5.64, 6.623], [6.598, 7.251, 12.483], [5.216, 6.1, 6.436], [1.629, 1.094, 7.96], [6.304, 0.074, 15.424], [0.963, 3.523, 8.123], [4.947, 7.129, 12.405], [9.495, 7.034, 9.456], [3.967, 4.473, 11.392], [1.433, 3.273, 12.96], [7.722, 6.437, 11.608], [3.404, 5.392, 10.162], [0.837, 6.951, 13.201], [7.762, 0.224, 16.226], [6.573, 4.87, 8.529], [2.074, 9.091, 7.614], [0.484, 1.946, 12.728], [1.792, 3.326, 14.532], [6.32, 0.19, 18.376], [6.108, 0.808, 10.704], [0.059, 0.994, 11.414], [6.244, 4.941, 6.922], [4.938, 7.596, 6.964], [1.471, 7.997, 8.61], [6.199, 8.6, 7.236], [1.042, 6.544, 6.085], [1.518, 5.007, 5.802], [0.704, 3.779, 6.521], [9.846, 9.029, 19.51], [5.034, 0.794, 16.172], [6.358, 6.486, 21.881], [9.858, 3.963, 21.691], [6.514, 3.565, 19.598], [8.108, 5.371, 22.173], [8.104, 9.25, 23.627], [8.197, 10.375, 19.948], [6.358, 3.962, 21.689], [8.205, 5.039, 20.059], [2.858, 6.485, 21.883], [1.116, 10.369, 20.006], [4.607, 5.372, 22.173], [1.106, 0.123, 22.159], [8.111, 6.811, 23.693], [9.972, 2.505, 17.759], [9.857, 1.242, 21.873], [2.759, 10.446, 18.003], [9.612, 7.769, 17.737], [4.715, 3.516, 15.284], [4.346, 5.196, 19.99], [4.605, 9.251, 23.631], [4.608, 6.81, 23.696], [1.143, 5.031, 20.085], [6.355, 9.214, 21.678], [4.606, 3.997, 23.642], [9.858, 6.488, 21.871], [4.605, 1.555, 23.688], [9.858, 9.217, 21.676], [6.358, 7.96, 23.264], [4.67, 6.478, 18.434], [1.15, 2.54, 19.806], [2.858, 9.212, 21.677], [8.162, 6.351, 18.462], [9.968, 3.8, 19.562], [6.838, 2.783, 17.592], [4.678, 2.682, 19.401], [1.106, 5.371, 22.172], [9.858, 7.959, 23.258], [1.108, 3.997, 23.644], [1.107, 1.554, 23.69], [2.537, 5.16, 17.81], [2.858, 7.96, 23.264], [2.857, 1.238, 21.872], [7.875, 5.873, 16.434], [4.467, 1.096, 18.097], [9.858, 2.704, 23.271], [6.357, 2.704, 23.269], [7.466, 3.695, 14.833], [1.099, 1.2, 18.355], [8.106, 3.997, 23.646], [9.957, 5.254, 18.131], [2.856, 3.961, 21.688], [8.222, 2.513, 19.725], [9.946, 10.471, 18.038], [4.606, 0.122, 22.157], [1.103, 6.81, 23.693], [6.357, 1.238, 21.875], [8.178, 1.119, 18.118], [2.771, 3.871, 19.479], [8.107, 1.555, 23.692], [2.873, 9.021, 19.521], [8.15, 7.86, 19.863], [6.36, 5.159, 18.399], [1.08, 7.869, 19.395], [1.106, 9.25, 23.63], [1.035, 6.785, 17.635], [8.107, 0.125, 22.158], [4.454, 10.439, 19.967], [4.646, 7.943, 19.865], [6.392, 9.074, 19.589], [2.857, 2.704, 23.267], [0.532, 5.612, 15.707], [9.487, 4.085, 15.976], [3.983, 7.951, 15.567], [6.504, 0.638, 13.888], [3.04, 4.324, 15.868], [6.027, 8.97, 15.331], [4.104, 8.157, 13.249], [7.935, 8.233, 16.096], [4.757, 5.819, 16.458], [3.085, 7.695, 17.859], [5.959, 2.731, 13.54], [2.712, 9.547, 11.727], [2.834, 5.974, 14.668], [6.367, 4.398, 16.301], [7.164, 10.066, 12.035], [2.865, 3.525, 12.101], [1.45, 7.888, 15.779], [6.423, 7.706, 18.016]]}, "structure_after_r2SCAN": {"cell_angstrom": [10.5, 10.5, 29.0], "elements": "O O Si O Si O O O O O Si Si O O O O O O O Si O O Si O O O O O Si O O O O Si O Si O Si O O Si O O O Si O O O Si O Si Si Si Si Si O O O O O O O O O Si Si Si Si O Si O Si Hf O O O Hf Hf O O O O O O Hf Hf O O O O O O O O O O O O O O O Hf Hf O O Hf Hf O O Hf Hf O O O Hf O O Hf Hf Hf O Hf O O O O O Hf O O Hf Hf O Hf O O O O Hf Hf O O Hf Hf O Ca Ca O Zr O O Ca O O Ca Ca O Zr Ca O O O", "tags": "000100110111100000111011001101010000010101100100101111111100111110000000112212212121222121111221222222112111122221221122112121122211211112121112111111111111111111", "positions_angstrom": [[3.497, 2.172, 6.402], [4.709, 10.22, 8.729], [0.591, 2.062, 8.763], [7.567, 2.676, 9.53], [2.102, 1.363, 6.412], [1.678, 7.81, 5.304], [0.771, 1.944, 10.316], [0.44, 4.398, 12.354], [9.574, 1.588, 8.42], [8.918, 0.706, 10.724], [6.678, 3.962, 9.879], [1.597, 6.52, 14.326], [5.328, 3.625, 10.802], [1.025, 2.388, 5.746], [9.637, 4.157, 6.495], [4.038, 8.484, 5.956], [7.383, 0.137, 8.371], [5.687, 0.768, 6.562], [4.675, 5.513, 12.408], [10.576, 5.914, 12.027], [10.418, 6.091, 10.407], [10.448, 8.305, 9.037], [4.74, 0.968, 9.836], [7.47, 4.964, 10.92], [1.365, 6.654, 7.684], [8.922, 6.267, 8.115], [8.238, 7.473, 10.377], [2.339, 7.788, 9.962], [2.509, 8.99, 6.062], [0.592, 9.961, 11.567], [2.26, 10.498, 5.536], [3.487, 0.805, 10.782], [4.19, 7.248, 8.332], [8.236, 1.189, 9.239], [9.948, 6.637, 5.769], [6.011, 10.142, 7.703], [7.526, 5.428, 6.075], [3.732, 6.93, 9.804], [5.747, 3.474, 6.476], [4.765, 7.612, 10.823], [4.978, 2.168, 7.016], [9.059, 6.274, 12.597], [3.139, 1.987, 17.11], [4.911, 2.234, 8.659], [9.001, 5.64, 6.623], [6.66, 7.197, 12.371], [5.216, 6.1, 6.436], [1.629, 1.094, 7.96], [6.731, -0.621, 14.939], [0.963, 3.523, 8.123], [5.003, 7.104, 12.395], [9.511, 7.028, 9.417], [4.01, 4.449, 11.369], [1.42, 3.162, 12.793], [7.803, 6.39, 11.567], [3.459, 5.376, 10.132], [1.126, 6.908, 12.754], [8.144, -0.222, 15.674], [6.573, 4.87, 8.529], [2.074, 9.091, 7.614], [0.406, 1.864, 12.646], [1.734, 3.105, 14.367], [6.679, -0.232, 17.844], [6.113, 0.835, 10.702], [0.03, 0.907, 11.353], [6.244, 4.941, 6.922], [4.938, 7.596, 6.964], [1.471, 7.997, 8.61], [6.199, 8.6, 7.236], [1.042, 6.544, 6.085], [1.518, 5.007, 5.802], [0.704, 3.779, 6.521], [10.157, 8.58, 18.896], [5.3, -0.121, 15.645], [6.691, 6.025, 21.254], [10.191, 3.502, 21.064], [6.871, 3.078, 18.992], [8.441, 4.909, 21.546], [8.436, 8.788, 22.999], [8.564, 9.914, 19.328], [6.691, 3.5, 21.062], [8.547, 4.58, 19.436], [3.19, 6.024, 21.255], [1.484, 9.913, 19.37], [4.94, 4.91, 21.546], [1.439, -0.338, 21.531], [8.444, 6.35, 23.066], [10.325, 2.045, 17.152], [10.19, 0.781, 21.246], [3.129, 9.86, 17.307], [9.898, 7.323, 17.166], [5.031, 2.941, 14.624], [4.642, 4.751, 19.348], [4.938, 8.789, 23.003], [4.94, 6.349, 23.069], [1.467, 4.589, 19.456], [6.688, 8.753, 21.05], [4.939, 3.536, 23.015], [10.191, 6.027, 21.244], [4.938, 1.094, 23.06], [10.191, 8.756, 21.048], [6.691, 7.499, 22.636], [5.106, 6.037, 17.851], [1.486, 2.075, 19.174], [3.19, 8.75, 21.049], [8.45, 5.904, 17.852], [10.297, 3.332, 18.932], [7.136, 2.266, 16.966], [5.028, 2.22, 18.832], [1.439, 4.91, 21.544], [10.191, 7.497, 22.631], [1.441, 3.536, 23.016], [1.44, 1.093, 23.062], [2.593, 4.561, 17.157], [3.19, 7.499, 22.636], [3.189, 0.776, 21.244], [8.17, 5.346, 15.826], [4.816, 0.606, 17.559], [10.19, 2.243, 22.644], [6.69, 2.242, 22.642], [7.803, 3.2, 14.19], [1.459, 0.718, 17.729], [8.439, 3.535, 23.018], [10.266, 4.794, 17.5], [3.188, 3.5, 21.06], [8.574, 2.052, 19.104], [10.324, 10.005, 17.414], [4.938, -0.34, 21.53], [1.435, 6.348, 23.066], [6.69, 0.777, 21.248], [8.554, 0.647, 17.493], [3.092, 3.394, 18.873], [8.44, 1.094, 23.064], [3.195, 8.517, 18.936], [8.473, 7.394, 19.285], [6.714, 4.648, 17.788], [1.373, 7.408, 18.834], [1.439, 8.788, 23.002], [1.306, 6.298, 17.143], [8.44, -0.337, 21.53], [4.723, 10.007, 19.335], [4.989, 7.52, 19.281], [6.761, 8.602, 18.98], [3.19, 2.242, 22.64], [0.405, 5.753, 15.078], [9.91, 3.72, 15.317], [4.124, 8.458, 15.509], [6.781, -0.021, 13.418], [3.435, 3.916, 15.361], [6.598, 8.273, 14.891], [4.138, 8.131, 13.218], [8.713, 7.417, 15.11], [4.992, 5.132, 15.966], [3.388, 7.094, 17.357], [6.306, 2.08, 12.943], [2.706, 9.484, 11.762], [2.874, 5.55, 14.281], [6.696, 3.834, 15.671], [7.225, 9.609, 11.511], [2.862, 3.488, 11.979], [1.841, 7.739, 15.343], [6.738, 7.204, 17.462]]}, "run_times": ["melt and quench of 2 cells with the learned potential PET-MAD, 64 runs (162 atoms): 1,955 to 5,903 s each on 4 vCPUs (AMD EPYC, Intel Xeon).", "r²SCAN relaxation, 127 runs (162 atoms): 81 to 926 s each on 16 vCPUs (AMD EPYC, Intel Xeon).", "HSE06 single point, 4 runs (162 atoms): 489 to 983 s each on 16 vCPUs (AMD EPYC, Intel Xeon)."]}